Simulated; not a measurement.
{"formula": "Pd2ZrTe3", "space_group": "P2_1/m", "property": "relaxed structure and formation energy", "method": {"name": "r²SCAN+rVV10", "program": "dft", "known_error": "On layered crystals in our tests, it missed measured formation enthalpies by 0.08 eV per atom and volumes by 1.9% on average. Its competing phases and elements may have used any of our builds. Put on one zero, their energies agreed within 0.13 meV per atom in nine of ten, but about one magnetic run in fifty ended in another state."}, "notes": ["The values with spin–orbit coupling rest on a further run, with no atom moved. All the others leave it out.", "The hull is built from a list of measured and predicted phases of these elements, in the same method. Most of those were relaxed by a learned potential and then loosely by DFT, which in a few left the potential's cell as it was.", "In our tests the cohesive energies of 22 transition metals missed by 0.4 eV per atom on average, and a compound carries its elements' errors in proportion.", "The states at the Fermi level are averaged over about 0.1 eV.", "A label such as Pd1 counts that element's sites, in the structure's order.", "The formation energy is relative to fcc Pd (ferromagnetic in r²SCAN+rVV10, unlike the real metal; the moments lower that metal by about 10 meV per Pd atom), ω-Zr (lower in r²SCAN+rVV10 than its usual form) and trigonal Te.", "Our list of phases has no other structure of this formula, so none was compared."], "values": {"formation_energy_eV_per_atom": -0.671, "energy_above_hull_meV_per_atom": 50, "cohesive_energy_eV_per_atom": 4.4, "band_gap_eV": 0.0, "states_at_fermi_level_per_eV_per_atom": 0.65, "unenhanced_sommerfeld_coefficient_mJ_per_K2_per_mol_of_atoms": 1.53, "density_g_per_cm3": 7.4, "volume_Å3_per_atom": 25.69, "magnetic_order": "none", "formation_energy_with_spin_orbit_eV_per_atom": -0.666, "band_gap_with_spin_orbit_eV": 0.0, "states_at_fermi_level_with_spin_orbit_per_eV_per_atom": 0.65, "dimensions_of_bonding": 2, "is_polar": false, "nearest_neighbours_Å": {"Pd–Te": 2.65, "Zr–Te": 2.84}, "neighbours": {"Pd1": "4 Te (2 at 2.67, 1 at 2.72 and 1 at 2.85 Å), 2 Pd at 2.79 Å and 3 Zr (1 at 2.89 and 2 at 2.95 Å) [PdTe₄ tetrahedron, angles 97 to 119°]", "Pd2": "4 Te (2 at 2.65, 1 at 2.70 and 1 at 2.73 Å), 2 Pd at 2.87 Å and 2 Zr at 3.10 Å [PdTe₄ tetrahedron, angles 95 to 117°]", "Zr": "5 Te (1 at 2.84, 2 at 2.89 and 2 at 3.04 Å) and 5 Pd (1 at 2.89, 2 at 2.95 and 2 at 3.10 Å) [1 more Te at 3.92 Å]", "Te1": "3 Pd (2 at 2.65 and 1 at 2.70 Å) and 1 Zr at 2.84 Å", "Te2": "3 Pd (2 at 2.67 and 1 at 2.85 Å) and 2 Zr at 3.04 Å", "Te3": "2 Pd at 2.72 and 2.73 Å and 2 Zr at 2.89 Å"}, "lowest_mixture_of_other_formulas": [{"formula": "Pd3Te2", "space_group": "R32", "share_of_atoms": 0.417, "formation_energy_eV_per_atom": -0.389, "structure_is_from": "OQMD"}, {"formula": "PdZrTe2", "space_group": "P3m1", "share_of_atoms": 0.333, "formation_energy_eV_per_atom": -0.884, "structure_is_by_analogy": true}, {"formula": "ZrTe2", "space_group": "P-3m1", "share_of_atoms": 0.25, "formation_energy_eV_per_atom": -1.057, "structure_is_from": "the Materials Project"}], "energy_above_that_mixture_meV_per_atom": 50}, "structure": {"cell": {"a": 7.452, "b": 4.02, "c": 10.548, "beta": 102.65}, "sites": [["Pd", "2e", 0.0608, 0.25, 0.4282], ["Pd", "2e", 0.5927, 0.25, 0.0878], ["Zr", "2e", 0.205, 0.25, 0.7055], ["Te", "2e", 0.5842, 0.25, 0.8307], ["Te", "2e", 0.7066, 0.25, 0.488], ["Te", "2e", 0.9678, 0.25, 0.1638]], "relaxed_in": "r²SCAN+rVV10", "before_relaxation": {"source": "a calculated one from the Alexandria database", "space_group": "P2_1/m", "cell": {"a": 7.382, "b": 4.007, "c": 11.572, "beta": 107.44}, "sites": [["Pd", "2e", 0.0693, 0.25, 0.439], ["Pd", "2e", 0.6015, 0.25, 0.089], ["Zr", "2e", 0.2053, 0.25, 0.704], ["Te", "2e", 0.5939, 0.25, 0.8507], ["Te", "2e", 0.6875, 0.25, 0.4618], ["Te", "2e", 0.9887, 0.25, 0.1927]]}}, "notes_on_the_results": {"notes": ["DFT reaches this structure both by itself and after a learned potential has taken the relaxation's first steps. No distortion of lower symmetry was looked for, except any that an order of spins or orbitals brings, so the crystal may be unstable against one.", "Through its 4 Te, Pd1 shares edges with 2 Pd and 3 Zr, and corners with 3 Pd (Pd–Te–Pd 97 to 108°) and 2 Zr. Through its 4 Te, Pd2 shares edges with 2 Pd and 2 Zr, and corners with 3 Pd (Pd–Te–Pd 99 to 108°) and 1 Zr. Through its 5 Te, Zr shares edges with 5 Pd and 2 Zr, and corners with 3 Pd.", "The strongest bonds, judged by their lengths, form layers, and the shortest contact between those is Te–Te at 3.73 Å.", "No lower state came from starting with parallel or opposed spins."]}, "run_times": {"relaxation_and_ground_state": ["The learned potential PET-MAD, first guess at the structure, which DFT may not use (12 atoms): 21 s on 4 vCPUs (AMD EPYC).", "r²SCAN+rVV10 single point, 2 runs (12 atoms, spin-polarised): 31 s (24 k-points) and 50 s (30 k-points) on 4 vCPUs (Intel Xeon).", "r²SCAN+rVV10 single point, 10 runs (light settings): from 4 s (12 atoms, 120 k-points) to 30 s (12 atoms, 120 k-points, spin-polarised) on 16 vCPUs, summing to 2.2 min.", "r²SCAN+rVV10 relaxation, 4 runs (12 atoms): from 9 s (48 k-points, 5 steps) to 27 s (300 k-points, 6 steps) on 16 vCPUs, summing to 80 s.", "r²SCAN+rVV10 single point with band energies (12 atoms, 144 k-points, bands at 218 k-points): 13 s on 16 vCPUs (AMD EPYC).", "r²SCAN+rVV10 single point with density of states (12 atoms, 70 k-points, 560-point k-mesh for the density of states): 10 s on 16 vCPUs (AMD EPYC).", "r²SCAN+rVV10+SOC single point with density of states (12 atoms, 70 k-points, 560-point k-mesh for the density of states): 32 s on 16 vCPUs (AMD EPYC).", "Together these used 79 vCPU-minutes."]}}